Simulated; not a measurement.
{"formula": "Ba3YGa2O8", "space_group": "C2/m", "property": "magnetic ground state among collinear orders", "method": {"name": "r²SCAN", "program": "dft", "known_error": "On insulators without a U in our tests, it told rightly whether a magnet has a net moment or is an antiferromagnet in 124 of 135, missed measured ordered moments by 0.4 μB on average, and gave an order to 9 of 22 that really have none. Its competing phases and elements may have used any of our builds. Put on one zero, their energies agreed within 0.13 meV per atom in nine of ten, but about one magnetic run in fifty ended in another state."}, "notes": ["The moments are spins alone, and a site's is that within a sphere whose radius is about 0.4 of its atom's shortest bond.", "A label such as O2 counts that element's sites, in the structure's order.", "Where the moments lie on non-metals, the gap in r²SCAN can be far narrower than a hybrid functional's."], "caution": "Some of these results are doubtful; see the notes after them.", "values": {"magnetic_order": "ferromagnetic", "kind_of_order_is_decided_in_this_method": false, "net_moment_μB_per_formula_unit": 1.0, "magnetisation_T": 0.051, "site_moments_μB": {"O2": 0.42}, "list_of_orders_from_another_structure_or_filling": [{"order": "spins opposed in 1/3 of the O–O pairs at 3.44 Å and all at 7.56 Å", "energy_meV_per_magnetic_atom": -11.6}, {"order": "spins opposed in 2/3 of the O–O pairs at 3.44 Å and none at 7.56 Å", "energy_meV_per_magnetic_atom": -10.3}, {"order": "spins opposed in 1/3 of the O–O pairs at 3.44 Å and none at 7.56 Å", "energy_meV_per_magnetic_atom": -9.7}, {"order": "spins opposed in 2/3 of the O–O pairs at 3.44 Å and all at 7.56 Å", "energy_meV_per_magnetic_atom": -9.5}, {"order": "parallel spins (0.3 μB on O)", "energy_meV_per_magnetic_atom": 0}]}, "structure": {"cell": {"a": 10.338, "b": 5.925, "c": 7.494, "beta": 93.89}, "sites": [["Ba", "2a", 0, 0, 0], ["Ba", "4i", 0.3319, 0, 0.3378], ["Y", "2c", 0, 0, 0.5], ["Ga", "4i", 0.3373, 0, 0.7759], ["O", "4i", 0.1605, 0, 0.7247], ["O", "4i", 0.3894, 0, 0.015], ["O", "8j", 0.0996, 0.2522, 0.3386]], "relaxed_in": "r²SCAN", "starting_structure": "a calculated one from the Alexandria database"}, "ground_state": {"method": "r²SCAN", "program": "dft", "energy_above_hull_meV_per_atom": 66}, "notes_on_the_results": {"notes": ["By their coarse meshes of k-points, the list's energies can be several meV off.", "The runs in the list of orders had another structure, spin state or filling of the orbitals than the ground state, so their energies don't measure the coupling of its spins.", "The crystal's relaxation began in space group P-3m1 with 14 atoms in the primitive cell, and didn't keep that symmetry.", "The magnetic order is undecided, since the lowest states are too close to rank with confidence. One of them has opposed spins and no net moment, and the values are for another.", "This is the lowest state found from nine collinear starts. The list's distances and energies, per magnetic atom, are from rougher runs with fewer k-points, on the structure to which parallel spins first relaxed. With the two compared states relaxed and with the full k-points, the best other state (spins opposed in 2/3 of the pairs at 3.44 Å and all at 7.56 Å) lies 0.3 meV per magnetic atom higher. The gap depends on the order: in r²SCAN and on the same k-points, another state, with opposed spins and no net moment, has a gap that is 0.12 eV wider. The list leaves out further states, from +3.2 up. The atoms that count as magnetic here are 1/4 of the O.", "Parallel spins gain 249 meV per magnetic atom by a distortion that changes the crystal's symmetry, to which an opposed order led, and the comparison allows for that."]}}